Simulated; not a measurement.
{"material": "amorphous SiO₂/largely crystalline HfO₂ with an oxide layer of 50% Ge and 50% Sr", "family": "dipole layers between amorphous silica and largely crystalline hafnia", "design": {"dopant": "Ge", "codopant": "Sr", "share": 50}, "added_cations_1e14_per_cm2": {"Ge": 3.63, "Sr": 3.63}, "method": "Learned potentials made this structure. NEP89 quenched the two films, and PET-MAD relaxed them, and then, with every mass set to 25 u, melted the middle of the stack at 5000 K, held it at 3200 K for 4.5 ps, cooled it to 1400 K in 9 ps and then to 100 K, and relaxed it. r²SCAN at 500 eV (PAW, Γ point, dipole correction) then relaxed it for up to 12 steps, towards 0.12 eV/Å. Atoms tagged 0 stayed where the potentials put them, and those tagged 2 moved as one body. The undoped stacks' and crystalline oxides' values were calculated beforehand in the DFT code, with the same PAW files. A threshold shift is the vacuum step of a blank, which is the same stack with a layer of HfO₂, less this stack's.", "check_against_measurements": "This method missed its check: for six elements, differences between mean shifts were 0.32 V off, where 0.25 was allowed and predicting no change gives 0.44. That supports a large change's direction, and not its size. The other quantities are unchecked. No measured shift was compared for Ge. Measured with Sr alone, in other stacks: the most negative of five caps of unknown dose (Kirsch et al., Applied Physics Letters, 2008), whose shifts were 0.25 to 0.6 V in size (Sivasubramani et al., VLSI Symposium 2007).", "limits": "There is no silicon channel, gate metal or fixed charge, and the layer was put at the interface by hand. The potentials have no explicit long-range electrostatics. PET-MAD's energies favour large dipoles more than r²SCAN's do, so it probably exaggerates differences between layers. The slab's free faces can set its gap. The melt's height is fixed by an assumed volume for each oxide, which the added thickness mostly repeats.", "note": "This is one small glass. Its step scatters from glass to glass by 0.6 to 1.2 V, depending on the layer, so only the mean of many is a prediction. A state's shares are as the DFT code divides it among the atoms, and another division would give other shares.", "zero_of_the_shifts": "The blank only adds HfO₂ to HfO₂, which should shift nothing, yet its vacuum step lies 0.26 ± 0.05 V from that of the stack with no layer, for an unknown cause. So the zero of these shifts is unsure by about that much, and those from the blank were mostly more negative than the measured ones.", "threshold_shift_of_all_cells_V": {"mean": -0.64, "standard_error": 0.074, "cells": 128, "mean_from_the_stack_with_no_layer": -0.375}, "r2SCAN": {"vacuum_step_hafnia_less_silica_eV": -0.848, "slab_gap_eV": 4.161, "highest_filled_state_shares": {"O": 0.96, "Si": 0.0, "Hf": 0.01, "Ge": 0.02, "Sr": 0.02}, "lowest_empty_state_shares": {"O": 0.64, "Si": 0.07, "Hf": 0.08, "Ge": 0.13, "Sr": 0.07}, "threshold_shift_V": -0.74, "largest_force_left_eV_per_angstrom": 0.093, "dopants": {"Ge": {"effective_coordination_number": 3.97, "oxygen_bond_angstrom": 1.764, "share_of_its_oxygens_on_Si": 0.33, "share_of_its_oxygens_on_Hf": 0.4}, "Sr": {"effective_coordination_number": 4.83, "oxygen_bond_angstrom": 2.51, "share_of_its_oxygens_on_Si": 0.19, "share_of_its_oxygens_on_Hf": 0.62}}, "Si_O_Si_bridges": 46, "oxygens_on_one_Si": 5, "O_O_bonds": 0}, "structure_from_the_learned_potentials": {"cell_angstrom": [10.5, 10.5, 29.0], "elements": "O Si O O Si O O O O O O O Si Si O O Si Si O O Si O O O O O O Si Si O Si Si O Si Si Si O Si O O O Si Si O O O O O Si Si O O Si Si O O O O O O Si O O O O Si O O O O Si O O O O Hf O O Hf O O O O O O O Hf O O O O O O Hf O O O O Hf O O O Hf Hf O O Hf Hf O O O O O O O O Hf O Hf O Hf Hf O Hf O Hf O Hf O Hf Hf O Hf O O Hf O Hf Hf O O Hf O Hf Ge O Ge O Sr O Sr O O O O O Ge Sr Sr O Ge O O O", "tags": "11101010001001110000010010011111101100010101111100010010000101001011001012222211221111222121212211221211112221111112122212222121211121212221121111111111111111111111", "positions_angstrom": [[2.182, 5.333, 10.188], [2.659, 7.746, 13.835], [10.216, 1.671, 10.913], [10.174, 3.996, 5.2], [6.03, 1.675, 11.732], [6.128, 1.006, 5.677], [5.673, 1.5, 10.165], [4.032, 7.667, 8.301], [0.287, 7.834, 7.515], [8.171, 8.088, 7.865], [5.4, 0.323, 12.478], [9.475, 1.37, 5.591], [5.433, 10.312, 6.572], [3.051, 4.118, 9.493], [9.844, 8.371, 9.83], [8.572, 9.993, 11.326], [9.619, 8.668, 8.265], [2.504, 10.096, 6.833], [2.319, 4.42, 5.578], [2.261, 8.677, 6.031], [0.765, 8.012, 5.971], [6.765, 6.98, 9.867], [1.303, 0.606, 6.46], [10.314, 9.224, 5.36], [8.325, 7.269, 11.829], [5.412, 8.695, 6.254], [7.575, 3.194, 5.501], [2.715, 6.56, 11.126], [4.825, 9.319, 12.05], [4.428, 3.98, 10.326], [6.73, 6.927, 11.479], [8.713, 1.041, 10.871], [10.149, 4.067, 9.82], [4.936, 7.294, 6.997], [4.879, 4.632, 11.789], [0.601, 3.045, 10.665], [6.409, 2.52, 7.804], [6.594, 1.3, 8.865], [6.242, 6.45, 7.444], [2.0, 2.863, 9.826], [8.523, 5.543, 8.423], [9.247, 8.526, 11.318], [10.264, 0.127, 6.244], [8.123, 1.193, 9.371], [1.628, 4.528, 14.724], [3.712, 8.817, 13.158], [6.389, 5.418, 12.047], [6.023, 8.237, 12.124], [9.132, 2.937, 5.908], [0.816, 5.0, 5.832], [6.099, 10.469, 8.055], [2.316, 7.878, 10.266], [6.217, 2.586, 6.178], [9.75, 4.507, 8.297], [4.291, 6.276, 11.327], [9.269, 3.171, 7.512], [0.504, 5.069, 7.43], [4.152, 6.164, 6.12], [0.719, 6.55, 5.267], [4.296, 9.413, 10.498], [3.755, 4.588, 6.351], [3.676, 4.499, 12.953], [2.544, 9.824, 8.425], [3.454, 4.271, 7.914], [10.434, 8.562, 12.393], [7.463, 6.754, 8.436], [5.493, 3.034, 12.382], [7.671, 1.775, 11.884], [3.888, 0.28, 6.431], [4.923, 3.544, 5.852], [3.335, 8.725, 9.35], [9.679, 10.195, 7.707], [9.256, 0.664, 20.148], [2.783, 2.49, 21.78], [0.058, 2.482, 21.975], [4.188, 7.732, 22.271], [2.816, 0.733, 23.732], [8.067, 0.734, 23.732], [0.055, 4.196, 18.155], [7.408, 3.378, 14.868], [0.051, 5.979, 21.98], [8.061, 4.233, 23.746], [3.191, 6.854, 15.11], [6.179, 9.095, 19.022], [4.289, 2.425, 18.246], [3.916, 7.748, 20.183], [9.434, 4.229, 22.271], [2.811, 4.231, 23.741], [0.377, 0.727, 23.79], [1.34, 2.395, 17.972], [2.775, 5.976, 21.783], [6.477, 8.372, 16.341], [8.025, 5.976, 21.785], [8.056, 5.895, 19.629], [8.034, 2.492, 21.785], [0.058, 9.477, 21.972], [6.761, 0.954, 19.557], [1.571, 5.527, 17.265], [1.525, 2.481, 23.363], [8.064, 7.73, 23.736], [1.5, 7.741, 19.297], [5.623, 7.736, 23.8], [5.302, 7.812, 17.807], [0.061, 0.818, 18.456], [1.5, 0.64, 19.832], [6.649, 4.244, 19.888], [4.187, 4.233, 22.27], [6.776, 2.485, 23.368], [5.304, 9.481, 21.979], [9.718, 3.88, 16.241], [6.493, 6.232, 18.36], [2.072, 6.796, 12.628], [9.42, 5.858, 18.202], [3.992, 4.291, 20.003], [3.882, 9.461, 17.986], [0.373, 7.73, 23.795], [5.24, 4.419, 18.327], [5.627, 0.733, 23.793], [9.439, 7.728, 22.268], [5.62, 4.233, 23.799], [7.946, 9.597, 19.734], [4.193, 0.735, 22.267], [2.812, 7.73, 23.738], [6.771, 5.982, 23.371], [5.308, 2.486, 21.978], [7.841, 2.652, 19.669], [5.301, 5.984, 21.984], [2.655, 9.378, 19.635], [2.782, 9.48, 21.782], [2.636, 6.081, 19.589], [7.753, 9.957, 16.22], [9.25, 4.231, 20.145], [1.524, 9.477, 23.363], [8.808, 9.681, 17.898], [8.034, 9.48, 21.783], [2.667, 2.495, 19.571], [0.37, 4.228, 23.797], [9.444, 0.729, 22.265], [6.774, 9.482, 23.365], [3.973, 0.665, 20.117], [9.271, 9.475, 14.874], [1.52, 5.977, 23.367], [8.783, 7.77, 20.108], [5.184, 0.576, 18.381], [2.27, 3.552, 13.399], [9.878, 6.754, 14.84], [8.226, 2.899, 16.332], [2.626, 1.995, 14.022], [9.315, 4.669, 13.949], [6.111, 0.615, 16.562], [0.127, 7.709, 17.228], [6.962, 3.219, 17.622], [8.844, 1.245, 16.084], [1.507, 4.322, 19.661], [0.951, 10.051, 17.294], [1.44, 8.668, 14.495], [2.729, 5.296, 15.93], [0.892, 0.643, 15.169], [5.133, 2.535, 14.916], [4.168, 4.354, 16.29], [10.218, 8.229, 14.091], [4.0, 6.168, 18.082], [0.885, 3.586, 12.213], [9.32, 2.498, 18.328]]}, "structure_after_r2SCAN": {"cell_angstrom": [10.5, 10.5, 29.0], "elements": "O Si O O Si O O O O O O O Si Si O O Si Si O O Si O O O O O O Si Si O Si Si O Si Si Si O Si O O O Si Si O O O O O Si Si O O Si Si O O O O O O Si O O O O Si O O O O Si O O O O Hf O O Hf O O O O O O O Hf O O O O O O Hf O O O O Hf O O O Hf Hf O O Hf Hf O O O O O O O O Hf O Hf O Hf Hf O Hf O Hf O Hf O Hf Hf O Hf O O Hf O Hf Hf O O Hf O Hf Ge O Ge O Sr O Sr O O O O O Ge Sr Sr O Ge O O O", "tags": "11101010001001110000010010011111101100010101111100010010000101001011001012222211221111222121212211221211112221111112122212222121211121212221121111111111111111111111", "positions_angstrom": [[2.239, 5.408, 10.193], [2.745, 7.951, 13.742], [10.259, 1.732, 10.9], [10.174, 3.996, 5.2], [6.083, 1.782, 11.692], [6.128, 1.006, 5.677], [5.681, 1.575, 10.143], [4.032, 7.667, 8.301], [0.287, 7.834, 7.515], [8.171, 8.088, 7.865], [5.478, 0.427, 12.421], [9.475, 1.37, 5.591], [5.433, 10.312, 6.572], [3.088, 4.177, 9.499], [9.848, 8.381, 9.815], [8.639, 10.06, 11.342], [9.619, 8.668, 8.265], [2.504, 10.096, 6.833], [2.319, 4.42, 5.578], [2.261, 8.677, 6.031], [0.765, 8.012, 5.971], [6.8, 7.039, 9.864], [1.303, 0.606, 6.46], [10.314, 9.224, 5.36], [8.365, 7.345, 11.841], [5.412, 8.695, 6.254], [7.575, 3.194, 5.501], [2.79, 6.644, 11.111], [4.903, 9.448, 11.965], [4.495, 4.081, 10.279], [6.765, 7.023, 11.472], [8.756, 1.099, 10.849], [10.173, 4.11, 9.82], [4.936, 7.294, 6.997], [4.95, 4.738, 11.737], [0.642, 3.114, 10.677], [6.409, 2.52, 7.804], [6.594, 1.3, 8.865], [6.242, 6.45, 7.444], [2.046, 2.927, 9.854], [8.523, 5.543, 8.423], [9.294, 8.587, 11.298], [10.264, 0.127, 6.244], [8.129, 1.182, 9.357], [1.76, 4.812, 14.656], [3.755, 9.015, 13.035], [6.448, 5.517, 12.035], [6.086, 8.353, 12.09], [9.132, 2.937, 5.908], [0.816, 5.0, 5.832], [6.099, 10.469, 8.055], [2.36, 7.961, 10.275], [6.217, 2.586, 6.178], [9.75, 4.507, 8.297], [4.374, 6.381, 11.258], [9.269, 3.171, 7.512], [0.504, 5.069, 7.43], [4.152, 6.164, 6.12], [0.719, 6.55, 5.267], [4.391, 9.482, 10.409], [3.755, 4.588, 6.351], [3.757, 4.639, 12.893], [2.544, 9.824, 8.425], [3.454, 4.271, 7.914], [10.56, 8.596, 12.266], [7.463, 6.754, 8.436], [5.552, 3.149, 12.316], [7.719, 1.867, 11.835], [3.888, 0.28, 6.431], [4.923, 3.544, 5.852], [3.38, 8.764, 9.336], [9.679, 10.195, 7.707], [9.381, 1.0, 19.834], [2.909, 2.844, 21.452], [0.183, 2.836, 21.646], [4.313, 8.086, 21.942], [2.941, 1.088, 23.402], [8.193, 1.088, 23.403], [0.151, 4.517, 17.867], [7.477, 3.675, 14.616], [0.177, 6.333, 21.651], [8.187, 4.587, 23.417], [3.381, 7.15, 15.009], [6.292, 9.44, 18.706], [4.423, 2.75, 17.958], [4.046, 8.103, 19.832], [9.56, 4.583, 21.942], [2.937, 4.585, 23.412], [0.502, 1.081, 23.461], [1.458, 2.737, 17.681], [2.9, 6.33, 21.454], [6.556, 8.704, 16.032], [8.15, 6.331, 21.456], [8.158, 6.243, 19.308], [8.16, 2.847, 21.456], [0.184, 9.831, 21.643], [6.892, 1.291, 19.264], [1.691, 5.89, 17.105], [1.651, 2.836, 23.034], [8.19, 8.084, 23.407], [1.595, 8.08, 19.068], [5.748, 8.091, 23.472], [5.38, 8.156, 17.501], [0.205, 1.169, 18.208], [1.631, 1.011, 19.579], [6.771, 4.588, 19.602], [4.313, 4.587, 21.941], [6.902, 2.839, 23.039], [5.43, 9.835, 21.65], [9.824, 4.186, 15.941], [6.591, 6.587, 18.062], [2.171, 6.91, 12.61], [9.484, 6.16, 17.867], [4.113, 4.651, 19.686], [3.993, 9.811, 17.662], [0.498, 8.084, 23.466], [5.374, 4.777, 18.04], [5.753, 1.087, 23.464], [9.565, 8.082, 21.939], [5.746, 4.587, 23.47], [8.052, 9.942, 19.416], [4.319, 1.089, 21.938], [2.938, 8.084, 23.409], [6.897, 6.336, 23.042], [5.434, 2.84, 21.649], [7.951, 2.996, 19.352], [5.426, 6.339, 21.655], [2.758, 9.724, 19.312], [2.908, 9.834, 21.453], [2.732, 6.413, 19.277], [7.844, 10.272, 15.917], [9.375, 4.564, 19.804], [1.65, 9.831, 23.034], [8.909, 10.023, 17.582], [8.159, 9.834, 21.454], [2.798, 2.848, 19.264], [0.496, 4.583, 23.468], [9.57, 1.083, 21.936], [6.9, 9.836, 23.036], [4.099, 0.994, 19.804], [9.381, 9.734, 14.619], [1.646, 6.331, 23.038], [8.916, 8.114, 19.762], [5.308, 0.895, 18.106], [2.329, 3.755, 13.38], [9.942, 6.984, 14.772], [8.347, 3.197, 16.048], [2.704, 2.197, 13.965], [9.264, 5.014, 13.686], [6.233, 0.95, 16.286], [0.181, 8.054, 17.07], [7.084, 3.554, 17.338], [8.947, 1.546, 15.737], [1.618, 4.64, 19.39], [1.105, 10.345, 17.119], [1.526, 8.864, 14.393], [2.878, 5.619, 15.808], [0.929, 0.877, 14.942], [5.219, 2.789, 14.828], [4.311, 4.654, 16.081], [10.323, 8.414, 13.977], [4.1, 6.508, 17.759], [0.923, 3.705, 12.202], [9.416, 2.802, 17.991]]}, "run_times": ["melt and quench of 2 cells with the learned potential PET-MAD, 64 runs (164 atoms): 3,518 to 6,139 s each on 4 vCPUs (AMD EPYC).", "r²SCAN relaxation, 128 runs (164 atoms): 112 to 991 s each on 16 vCPUs (AMD EPYC, Intel Xeon).", "HSE06 single point, 4 runs (164 atoms): 433 to 729 s each on 16 vCPUs (AMD EPYC, Intel Xeon)."]}